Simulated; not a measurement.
{"formula": "Cr6C2N", "space_group": "P-31m", "property": "plasma frequency and Fermi velocity", "method": {"name": "r²SCAN", "program": "The DFT code and BoltzTraP2 26.3.1", "known_error": "In our tests on 28 metals, its plasma frequencies missed the measured ones by 13% in the median and were mostly too high, most of all in the magnets Fe and FeSn, at 1.7 and 2.6 times the measured."}, "notes": ["BoltzTraP2 interpolated the bands from 2274 irreducible k-points. The sums over the Fermi surface are at 300 K, without spin–orbit coupling, averaged over magnetic domains. The plasma frequency is Drude's, unscreened. All electrons are taken to have one mean free path λ, which isn't calculated. Correlations that make electrons heavier are left out.", "These are the figures of the magnetic order that is given, and can change much with that order.", "The remaining notes are on the crystal's structure and ground state.", "r²SCAN can give a metal moments that are too large, or that the real one lacks, and can choose the wrong order.", "r²SCAN puts the magnetic metals Cr, Fe and Co too low in energy beside many of their compounds, so this crystal's energy above the hull may be too high."], "caution": "The crystal's structure or ground state is in some doubt; see the notes after the results.", "values": {"plasma_frequency_eV": 2.17, "rms_fermi_velocity_1e5_m_per_s": 1.96, "resistivity_times_mean_free_path_1e-16_ohm_m2": 22.5, "lowest_plasma_frequency_eV": 2.06, "highest_plasma_frequency_eV": 2.36, "resistivity_times_mean_free_path_along_best_axis_1e-16_ohm_m2": 20.3, "resistivity_times_mean_free_path_along_worst_axis_1e-16_ohm_m2": 23.7}, "structure": {"cell": {"a": 4.893, "c": 4.455}, "sites": [["Cr", "6k", 0.3358, 0, 0.2548], ["C", "2c", "1/3", "2/3", 0], ["N", "1b", 0, 0, 0.5]], "relaxed_in": "r²SCAN", "starting_structure": "a calculated one, made by putting other elements into a structure from the Materials Project or the Crystallography Open Database and relaxing it with the learned potential PET-OMat"}, "ground_state": {"method": "r²SCAN", "program": "dft", "energy_above_hull_meV_per_atom": 76, "magnetic_order": "antiferromagnetic"}, "notes_on_the_results": {"notes": ["The plasma frequency is 2.06 eV in the ab plane and 2.36 along c, with a root mean square of 2.17. On their own k-mesh, these sums have 0.48 states per eV and atom at the Fermi level.", "The resistivity times λ is 23.7 × 10⁻¹⁶ Ω m² in the ab plane and 20.3 along c, with a harmonic mean of 22.5.", "The remaining notes are on the crystal's structure and ground state.", "In its magnetic order, a distortion strains the crystal by up to 1.1% and shifts atoms by up to 0.09 Å, which is averaged out in the structure that is given."]}, "run_times": {"this_property": ["r²SCAN single point with band energies, 12 runs (18 atoms, 600 k-points, spin-polarised): from 38 s (bands at 125 k-points) to 76 s (bands at 455 k-points) on 16 vCPUs (AMD EPYC), summing to 11 min.", "BoltzTraP2, band interpolation and Boltzmann transport, 4 runs (18 atoms): from 4 s (22 bands, 125 irreducible k-points) to 33 s (24 bands, 2,274 irreducible k-points) on 4 vCPUs (AMD EPYC), summing to 51 s.", "Together these used 3.0 vCPU-hours."]}}